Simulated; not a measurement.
{"formula": "ZnCr(BO3)2", "space_group": "R-3", "property": "band gap", "method": {"name": "HSE06, without phonons or spin–orbit coupling", "program": "dft", "known_error": "In our tests on 44 magnetic insulators of 3d metals, HSE06 missed the measured gap, mostly an edge of absorption, by 0.7 eV on average, and was usually too wide."}, "notes": ["The least direct gap is taken within one spin.", "HSE06's band edges were sought on its k-mesh, at points where the ground state's bands lie at or near their edges, and where its own levels pointed to a narrower gap. So a place that symmetry doesn't fix is usually taken from those bands, and is only rough.", "HSE06 can hold up moments and open a false gap in a compound that is really a metal, as many with one d electron or a mixed valence are.", "Coordinates of k are in the reciprocal axes of the conventional cell.", "The remaining notes are on the crystal's structure and ground state.", "r²SCAN+U can choose the wrong magnetic order, or give one to a crystal that really has none."], "structure": {"cell": {"a": 4.609, "c": 14.351}, "sites": [["Zn", "3a", 0, 0, 0], ["Cr", "3b", 0, 0, 0.5], ["B", "6c", 0, 0, 0.2445], ["O", "18f", 0.0199, 0.3081, 0.2452]], "relaxed_in": "r²SCAN+U (U = 1 eV on Cr)", "starting_structure": "a calculated one from the Open Quantum Materials Database"}, "values": {"band_gap_eV": 1.79, "gap_type": "indirect", "valence_top_at": "near k = (0.28, 0.35, 0)", "conduction_bottom_at": "Γ", "least_direct_gap_eV": 2.21, "least_direct_gap_at": "Γ", "sizes_of_the_largest_moments_within_atomic_spheres_μB": {"Cr": 1.76}}, "ground_state": {"method": "r²SCAN+U", "program": "dft", "energy_above_hull_meV_per_atom": 71, "band_gap_eV": 0.2, "magnetic_order": "ferromagnetic"}, "notes_on_the_results": {"notes": ["Both edges belong to the majority spin."]}, "run_times": {"this_property": ["HSE06 single point with band energies, 2 runs (10 atoms, 98 k-points, spin-polarised): 19 s (bands at 6 k-points) and 19 s (bands at 3 k-points) on 16 vCPUs (AMD EPYC)."]}}